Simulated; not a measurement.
{"formula": "C20H16N2O8", "space_group": "P-1", "property": "Bader charges", "method": {"name": "r²SCAN+rVV10, with Bader's analysis of the density", "program": "our DFT code", "known_error": "In our tests on over 100 crystals, our DFT code's and VASP's mean charges of an element differed by 0.01 e in the median, and by about 0.3 e at most, in perchlorates, where our DFT code's match a calculation with all the electrons."}, "notes": ["Sites are numbered by element in the order of the structure's list, and are given only where an element's atoms differ by 0.05 e or more.", "A Bader charge is not an oxidation state: in a salt it's usually smaller, and in an alloy it also counts how the atoms share the space.", "Our own script averages the atoms' charges, and gives any maximum of the density on a bond between two like atoms of a non-metal or metalloid to those atoms.", "The remaining notes are on the crystal's structure and ground state.", "In a crystal of molecules, the gap in r²SCAN+rVV10 was typically 35 to 45% narrower than by G₀W₀ in our tests."], "values": {"mean_charges_e": {"C": 0.43, "H": 0.24, "O": -1.23, "N": -1.3}, "charges_of_unlike_sites_e": {"C1": 0.0, "C2": -0.06, "C3": -0.02, "C4": 0.55, "C5": 0.56, "C6": -0.03, "C7": -0.03, "C8": 1.66, "C9": -0.02, "C10": 1.71, "H1": 0.14, "H2": 0.12, "H3": 0.1, "H4": 0.09, "H5": 0.66, "H6": 0.11, "H7": 0.07, "H8": 0.63}, "mean_basin_volumes_Å3": {"C": 9.2, "H": 4.8, "O": 17.3, "N": 14.3}}, "structure": {"cell": {"a": 5.381, "b": 6.59, "c": 12.665, "alpha": 95.35, "beta": 98.98, "gamma": 101.59}, "sites": [["C", "2i", 0.012, 0.1942, 0.0852], ["C", "2i", 0.0459, 0.0696, 0.1608], ["C", "2i", 0.0924, 0.4657, 0.6914], ["C", "2i", 0.1102, 0.1478, 0.5857], ["C", "2i", 0.1241, 0.8425, 0.4844], ["C", "2i", 0.1432, 0.5283, 0.3753], ["C", "2i", 0.2165, 0.3076, 0.6733], ["C", "2i", 0.2287, 0.3258, 0.0488], ["C", "2i", 0.2484, 0.6772, 0.4617], ["C", "2i", 0.2975, 0.0275, 0.2102], ["H", "2i", 0.1229, 1.0192, 0.8141], ["H", "2i", 0.1808, 0.8022, 0.9542], ["H", "2i", 0.1747, 0.5886, 0.7578], ["H", "2i", 0.2378, 0.4022, 0.3568], ["H", "2i", 0.3282, 0.4662, 0.9314], ["H", "2i", 0.3935, 0.2997, 0.7254], ["H", "2i", 0.4266, 0.6736, 0.5141], ["H", "2i", 0.5146, 0.0429, 0.3513], ["O", "2i", 0.1712, 0.375, 0.9514], ["O", "2i", 0.3492, 0.0825, 0.316], ["O", "2i", 0.4441, 0.3851, 0.1061], ["O", "2i", 0.4295, 0.9408, 0.1597], ["N", "2i", 0.2273, 0.9897, 0.5685]], "relaxed_in": "r²SCAN+rVV10", "starting_structure": "a measured one from the Crystallography Open Database"}, "ground_state": {"method": "r²SCAN+rVV10", "program": "our DFT code", "energy_above_hull_meV_per_atom": 232, "magnetic_order": "none"}, "notes_on_the_results": {"notes": ["The remaining notes are on the crystal's structure and ground state.", "Its volume ends 7% smaller than in the measured structure from which it began. The calculation leaves out thermal and zero-point expansion."]}, "run_times": {"this_property": ["Our DFT code, r²SCAN+rVV10 single point with Bader charges (46 atoms, 105 k-points): 28 s on 16 vCPUs (AMD EPYC)."]}}